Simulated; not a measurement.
{"series": "infrared bands: on amorphous SiO₂ with 4.1 OH per nm²: first HfL₄ binds at O–H and loses L as HL; then the grafted group loses L as HL to another O–H; and in this step H₂O replaces the grafted group's L with OH, releasing HL", "what_changes": "the ligand L", "about": "These values are gathered from the members' own records, and the series may have further members that aren't given here. A pair of members is compared in the methods that have both. The methods disagree on it if two put it in opposite orders, each by more than any stated margin, and it's otherwise too close to tell if one is within that margin. Signs are counted likewise. A percentage is null where the mean size is within the margin. Agreement between methods doesn't show that they're right.", "quantities": [{"quantity": "the harmonic wavenumber of the mean O–H stretch of OH on M, after the step, in cm⁻¹", "methods_and_checks": ["Plane-wave PAW DFT on slabs in VASP 6.6.1, with each method's force constants at its own minimum, for the atoms around the named group alone. In the quantity's name, M stands for an added group's central atom, A for one of the face's own atoms other than C, N, O or a chalcogen, and Hal for a halogen. A mean is over r²SCAN+rVV10's modes of that motion, by our code's assignment, whatever their phase or intensity, so neither it nor a highest mode need be where a member's band peaks. The other methods' modes are matched to those. Anharmonicity, which these values lack, lowers a stretch of H by about 4%, or more if it's hydrogen-bonded. Against 27 measured bands of groups on oxides and nitrides, mostly as powders or films, r²SCAN+rVV10's wavenumbers (with anharmonicity for stretches of H, and otherwise harmonic) are a median 1.5% off, or 27 cm⁻¹, with 11 too high. 25 are within 6%, and the worst is 9% off. Of 24 differences of 20 cm⁻¹ or more between like bands, 19 have the right sign, and their median error is 60%. 2 more measured bands couldn't be matched with a calculated one. 1 hadn't finished, and couldn't turn the verdict. That missed our marks, which were a median of 2.5%, nine in ten within 6%, four signs in five, and differences to 50%."], "members": [{"member": "Cl", "note": "Here it's the mean O–H stretch of OH on Hf.", "r²SCAN+rVV10": 3880.0, "rev-vdW-DF2": 3761.0, "PBEsol": 3785.0, "HSE06-D3(BJ)": 3936.0}, {"member": "NEtMe", "note": "Here it's the mean O–H stretch of OH on Hf.", "r²SCAN+rVV10": 3909.0, "rev-vdW-DF2": 3777.0, "PBEsol": 3800.0}], "agreement": {"margin": 10.0, "all methods": {"on_each_member's_sign": {"agree": 2, "disagree": 0}, "on_each_pair's_order": {"agree": 1, "disagree": 0}}, "rev-vdW-DF2 against r²SCAN+rVV10": {"on_each_member's_sign": {"agree": 2, "disagree": 0}, "on_each_pair's_order": {"agree": 1, "disagree": 0}, "mean_difference": -126.0, "mean_absolute_difference_as_percent_of_the_mean_size": 3.2, "mean_absolute_difference_in_changes_between_members_as_percent_of_their_mean_size": 44.8}, "PBEsol against r²SCAN+rVV10": {"on_each_member's_sign": {"agree": 2, "disagree": 0}, "on_each_pair's_order": {"agree": 1, "disagree": 0}, "mean_difference": -102.0, "mean_absolute_difference_as_percent_of_the_mean_size": 2.6, "mean_absolute_difference_in_changes_between_members_as_percent_of_their_mean_size": 48.3}}}, {"quantity": "the harmonic wavenumber of the highest heavy-atom stretch of OH on M, after the step, in cm⁻¹", "methods_and_checks": ["Plane-wave PAW DFT on slabs in VASP 6.6.1, with each method's force constants at its own minimum, for the atoms around the named group alone. In the quantity's name, M stands for an added group's central atom, A for one of the face's own atoms other than C, N, O or a chalcogen, and Hal for a halogen. A mean is over r²SCAN+rVV10's modes of that motion, by our code's assignment, whatever their phase or intensity, so neither it nor a highest mode need be where a member's band peaks. The other methods' modes are matched to those. Anharmonicity, which these values lack, lowers a stretch of H by about 4%, or more if it's hydrogen-bonded. Against 27 measured bands of groups on oxides and nitrides, mostly as powders or films, r²SCAN+rVV10's wavenumbers (with anharmonicity for stretches of H, and otherwise harmonic) are a median 1.5% off, or 27 cm⁻¹, with 11 too high. 25 are within 6%, and the worst is 9% off. Of 24 differences of 20 cm⁻¹ or more between like bands, 19 have the right sign, and their median error is 60%. 2 more measured bands couldn't be matched with a calculated one. 1 hadn't finished, and couldn't turn the verdict. That missed our marks, which were a median of 2.5%, nine in ten within 6%, four signs in five, and differences to 50%."], "members": [{"member": "Cl", "note": "Here it's the highest heavy-atom stretch of OH on Hf.", "r²SCAN+rVV10": 724.0, "rev-vdW-DF2": 704.0, "PBEsol": 717.0, "HSE06-D3(BJ)": 728.0}, {"member": "NEtMe", "note": "Here it's the highest heavy-atom stretch of OH on Hf.", "r²SCAN+rVV10": 690.0, "rev-vdW-DF2": 672.0, "PBEsol": 684.0}], "agreement": {"margin": 10.0, "all methods": {"on_each_member's_sign": {"agree": 2, "disagree": 0}, "on_each_pair's_order": {"agree": 1, "disagree": 0}}, "rev-vdW-DF2 against r²SCAN+rVV10": {"on_each_member's_sign": {"agree": 2, "disagree": 0}, "on_each_pair's_order": {"agree": 1, "disagree": 0}, "mean_difference": -19.0, "mean_absolute_difference_as_percent_of_the_mean_size": 2.7, "mean_absolute_difference_in_changes_between_members_as_percent_of_their_mean_size": 5.9}, "PBEsol against r²SCAN+rVV10": {"on_each_member's_sign": {"agree": 2, "disagree": 0}, "on_each_pair's_order": {"agree": 1, "disagree": 0}, "mean_difference": -6.5, "mean_absolute_difference_as_percent_of_the_mean_size": 0.9, "mean_absolute_difference_in_changes_between_members_as_percent_of_their_mean_size": 2.9}}}]}